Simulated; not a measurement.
{"formula": "Zn2Cr2O7", "space_group": "Cm", "property": "refractive index and optical absorption", "method": {"name": "r²SCAN+U by independent particles, moved to HSE06's gap, without excitons, local fields, phonons or spin–orbit coupling", "program": "dft", "known_error": "We have no test on magnets, and in our tests on 54 other crystals with direct gaps over 1.2 eV, it missed the refractive index measured below the gap by 3% on average."}, "notes": ["The onsets share the error of HSE06's gap. In our tests on 44 magnetic insulators of 3d metals, HSE06 missed the measured gap, mostly an edge of absorption, by 0.7 eV on average, and was usually too wide.", "Coordinates of k are in the reciprocal axes of the conventional cell.", "The remaining notes are on the crystal's structure and ground state.", "r²SCAN+U can choose the wrong magnetic order, or give one to a crystal that really has none.", "With a U, an order of the d orbitals can distort a crystal far more than it really does."], "caution": "Some of these results are doubtful; see the notes after them.", "values": {"refractive_index_at_long_wavelengths": 2.28, "electronic_permittivity": 5.18, "refractive_index_at_589_nm": 2.52, "refractive_index_at_589_nm_by_polarisation": {"along b": 2.44, "at 27° from c": 2.48, "at 10° from a": 2.65}, "birefringence_at_long_wavelengths": 0.043, "birefringence_at_589_nm": 0.215, "abbe_number": null, "onset_of_direct_absorption_at_1_per_μm_eV": 2.2, "onset_above_band_gap_eV": 0.18, "onset_of_direct_absorption_at_10_per_μm_eV": 3.08, "direct_absorption_at_589_nm_per_μm": 0, "efficiency_of_an_ideal_solar_cell_0.5_μm_thick_by_direct_absorption_percent": 16.2}, "structure": {"cell": {"a": 6.55, "b": 8.399, "c": 5.051, "beta": 107}, "sites": [["Zn", "4b", 0, 0.1865, 0], ["Cr", "2a", 0.2059, 0, 0.6313], ["Cr", "2a", 0.6806, 0, 0.4474], ["O", "2a", 0.0709, 0, 0.2679], ["O", "2a", 0.4851, 0, 0.5863], ["O", "2a", 0.9145, 0, 0.7118], ["O", "4b", 0.1732, 0.3427, 0.2614], ["O", "4b", 0.2488, 0.1778, 0.8264]], "relaxed_in": "r²SCAN+U (U = 1 eV on Cr)", "starting_structure": "a calculated one from the Alexandria database"}, "ground_state": {"method": "r²SCAN+U", "program": "dft", "energy_above_hull_meV_per_atom": 78, "magnetic_order": "ferromagnetic"}, "notes_on_the_results": {"notes": ["Every transition is moved up by 1.26 eV, which makes the least direct gap 2.19 eV, as in HSE06. The band gap in HSE06 is 2.03 eV, and without phonons nothing is absorbed between the two.", "The transition across r²SCAN+U's least direct gap, at the zone-boundary point k = (0, 0, 0.5), is weak: its Kane energy 2|p|²/m is 0.09 eV, as a mean over polarisations. That is summed over the 2 transitions within about 0.03 eV of the lowest. The first transition at that point whose mean Kane energy is 1 eV or more lies 2.98 eV higher.", "Some polarisation reaches 1 per μm at 2.19 eV, and at 2.52 eV all of them do, a spread of 0.33 eV. The first polarisation lies along a and the last nearly perpendicular to the ab plane, 82° apart.", "Up to 9 eV, the mean ε₂, smoothed by 0.1 eV, has peaks of 1.6 at 3.0 eV, 4.8 at 4.1 eV and 6.6 at 6.1 eV.", "The mean index rises by 0.1091 from 656 to 486 nm, for an Abbe number of 14.0, which doesn't count, since the crystal absorbs at or near those wavelengths.", "Sunlight (AM1.5G) offers 14.0 mA/cm² above the band gap of 2.03 eV, of which a film 500 nm thick on a mirror, with no reflection at its front, absorbs 10.2 by direct transitions. With only the radiative loss of a perfect absorber with that gap, a film's efficiency would be 16.2%. That is as uncertain as the absorption near the edge.", "The shift exceeds the gap that it corrects, so the strength of the absorption near the edge is uncertain. Where that absorption is strong, the index is uncertain too, even at long wavelengths. In a magnet one shift for all transitions is crude, and those within an ion's own shell, which colour many such crystals, are missing.", "The remaining notes are on the crystal's structure and ground state.", "The crystal's relaxation began in space group C2/m with 11 atoms in the primitive cell, and didn't keep that symmetry.", "In our tests on oxides of tetravalent or pentavalent Cr, so narrow a gap in r²SCAN with a U was typically a quarter of HSE06's. So it may be several times too narrow, though the only one that we could set against measurement was too wide."]}, "run_times": {"this_property": ["HSE06 single point with band energies (11 atoms, 60 k-points, bands at 4 k-points, spin-polarised): 43 s on 16 vCPUs (AMD EPYC).", "r²SCAN+U single point with independent-particle optics (11 atoms, 360 k-points, 180-point k-mesh for the optics, 89 bands, k·p interpolation between the k-points, spin-polarised): 45 s on 16 vCPUs (AMD EPYC).", "r²SCAN+U single point with independent-particle optics (11 atoms, 360 k-points, 1 k-point for the optics, 25 empty bands, spin-polarised): 52 s on 16 vCPUs (AMD EPYC).", "Together these used 37 vCPU-minutes."]}}